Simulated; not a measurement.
{"formula": "Gd2Au", "space_group": "Pnma", "property": "Mössbauer parameters", "of": {"nucleus": "155Gd"}, "method": {"name": "r²SCAN", "program": "dft", "known_error": "In our tests its isomer shifts missed 17 measured ones by 0.02 mm/s on average, of a range of 0.7."}, "notes": ["The parameters are for atoms at rest. Velocities are for the γ ray of 86.5 keV. The coupling is eQVzz, for the ground level's tabulated quadrupole moment Q of +1270 mb (Stone, IAEA, INDC(NDS)-0833, 2021). A site's number counts its element's sites in the structure's order.", "The isomer shift is against a source in SmPd₃, from the density at the nucleus by a straight line that is fitted to the measured shifts of 17 sites. Thirteen of those sites are in closely related silicides, and none is in an oxide. In our tests on three metals, Vzz was 0.4 to 1.6 times the measured one.", "Spin–orbit coupling is left out, which can move the gradients at and beside Gd and Au. In our tests it moved some heavy elements' by next to nothing, and Bi's in Bi₂Se₃ by over half.", "The gradients are those of the magnetic state, whose order, uneven filling of the orbitals or slight distortion can give a site a gradient or an asymmetry that the structure's symmetry forbids.", "Where the asymmetry is near 1, the signs and Vzz's axis say little.", "The remaining notes are on the crystal's structure and ground state.", "r²SCAN can choose the wrong magnetic order in a metal."], "caution": "The crystal's structure or ground state is in some doubt; see the notes after the results.", "structure": {"cell": {"a": 7.187, "b": 4.973, "c": 9.087}, "sites": [["Gd", "4c", 0.0127, 0.25, 0.1744], ["Gd", "4c", 0.1464, 0.25, 0.5828], ["Au", "4c", 0.2385, 0.25, 0.9002]], "relaxed_in": "r²SCAN", "starting_structure": "a calculated one from the Open Quantum Materials Database"}, "values": {"sites": {"Gd1": {"isomer_shift_mm_per_s": 0.19, "quadrupole_coupling_mm_per_s": 1.46, "Vzz_1e21_V_per_m2": 3.31, "asymmetry": 1.0}, "Gd2": {"isomer_shift_mm_per_s": 0.14, "quadrupole_coupling_mm_per_s": -3.39, "Vzz_1e21_V_per_m2": -7.71, "asymmetry": 0.73, "Vzz_axis": "towards a neighbouring Au"}}, "mean_isomer_shift_mm_per_s": 0.16}, "ground_state": {"method": "r²SCAN", "program": "dft", "energy_above_hull_meV_per_atom": 0, "magnetic_order": "antiferromagnetic"}, "notes_on_the_results": {"notes": ["At Gd1 the asymmetry is so near 1 that the quadrupole coupling and Vzz have no sign.", "No hyperfine field is given, since in our tests at Eu and Gd its contact part was 3 to 8 times the whole measured field.", "The remaining notes are on the crystal's structure and ground state.", "In its magnetic order, a distortion strains the crystal by up to 0.3% and shifts atoms by up to 0.05 Å, which is averaged out in the structure that is given."]}, "run_times": {"this_property": ["r²SCAN single point with electric field gradients, 2 runs (24 atoms, spin-polarised): 5.2 min (144 k-points) and 23 min (300 k-points) on 16 vCPUs (AMD EPYC)."]}}